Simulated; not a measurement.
{"formula": "C18H14ClNO2", "space_group": "P2_1", "property": "electric field gradients and quadrupole couplings", "method": {"name": "r²SCAN+rVV10", "program": "dft", "known_error": "In our tests on 74 crystals, 83 quadrupole couplings of various elements lay typically 10% from the measured ones, and within 25% four times in five, though small ones can be far off."}, "notes": ["The gradients are for atoms at rest. Vzz is the tensor's principal value of largest size. A coupling is the size of eQVzz/h, for the isotope's tabulated quadrupole moment Q (Stone, IAEA, INDC(NDS)-0833, 2021). A site's number counts its element's sites in the structure's order.", "Our tests had no ²H, and no ¹⁴N in a molecule. Where water or a CH₃, NH₃ or NH₄ group turns, a measured coupling is an average, and can be far smaller.", "The remaining notes are on the crystal's structure and ground state.", "In a crystal of molecules, the gap in r²SCAN+rVV10 was typically 35 to 45% narrower than by G₀W₀ in our tests."], "caution": "Some of these results are doubtful; see the notes after them.", "structure": {"cell": {"a": 11.795, "b": 5.063, "c": 12.126, "beta": 94.8}, "sites": [["C", "2a", 0.0533, 0, 0.2877], ["C", "2a", 0.0595, 0.8133, 0.3703], ["C", "2a", 0.1245, 0.2304, 0.1285], ["C", "2a", 0.1395, 0.0249, 0.2147], ["C", "2a", 0.1533, 0.6425, 0.3827], ["C", "2a", 0.1779, 0.3034, 0.9282], ["C", "2a", 0.1987, 0.5546, 0.9876], ["C", "2a", 0.2112, 0.9729, 0.7858], ["C", "2a", 0.2178, 0.3046, 0.0568], ["C", "2a", 0.2316, 0.8501, 0.2278], ["C", "2a", 0.2395, 0.6606, 0.3107], ["C", "2a", 0.2473, 0.292, 0.4839], ["C", "2a", 0.2518, 0.1911, 0.8478], ["C", "2a", 0.2767, 0.8529, 0.7103], ["C", "2a", 0.3343, 0.246, 0.0867], ["C", "2a", 0.3595, 0.2909, 0.8314], ["C", "2a", 0.3836, 0.9558, 0.6962], ["C", "2a", 0.4254, 0.1745, 0.7553], ["H", "2a", -0.0058, 0.7985, 0.4277], ["H", "2a", 0.0183, 0.6341, 0.721], ["H", "2a", 0.0896, 0.2412, 0.9171], ["H", "2a", 0.1249, 0.6684, 0.0059], ["H", "2a", 0.1275, 0.897, 0.7991], ["H", "2a", 0.2259, 0.1621, 0.5504], ["H", "2a", 0.2587, 0.1765, 0.4097], ["H", "2a", 0.2451, 0.6834, 0.6626], ["H", "2a", 0.2751, 0.664, 0.9737], ["H", "2a", 0.2989, 0.8573, 0.1726], ["H", "2a", 0.3122, 0.5295, 0.3188], ["H", "2a", 0.3249, 0.4014, 0.5091], ["H", "2a", 0.3944, 0.4607, 0.8767], ["H", "2a", 0.5082, 0.2551, 0.7421], ["O", "2a", 0.0332, 0.3447, 0.1104], ["O", "2a", 0.1529, 0.4687, 0.4664], ["N", "2a", 0.4302, 0.2074, 0.1086], ["Cl", "2a", 0.4652, 0.8102, 0.5997]], "relaxed_in": "r²SCAN+rVV10", "starting_structure": "a measured one from the Crystallography Open Database"}, "values": {"sites": {"C1": {"Vzz_1e21_V_per_m2": 3.46, "asymmetry": 0.13}, "C2": {"Vzz_1e21_V_per_m2": 2.35, "asymmetry": 0.31}, "C3": {"Vzz_1e21_V_per_m2": 4.22, "asymmetry": 0.22}, "C4": {"Vzz_1e21_V_per_m2": 1.57, "asymmetry": 0.71}, "C5": {"Vzz_1e21_V_per_m2": -3.81, "asymmetry": 0.16}, "C6": {"Vzz_1e21_V_per_m2": 3.02, "asymmetry": 0.32}, "C7": {"Vzz_1e21_V_per_m2": 2.36, "asymmetry": 0.54}, "C8": {"Vzz_1e21_V_per_m2": 3.01, "asymmetry": 0.05}, "C9": {"Vzz_1e21_V_per_m2": -2.4, "asymmetry": 0.93}, "C10": {"Vzz_1e21_V_per_m2": 3.42, "asymmetry": 0.07}, "C11": {"Vzz_1e21_V_per_m2": 1.93, "asymmetry": 0.27}, "C12": {"Vzz_1e21_V_per_m2": 4.85, "asymmetry": 0.07}, "C13": {"Vzz_1e21_V_per_m2": 2.29, "asymmetry": 0.63}, "C14": {"Vzz_1e21_V_per_m2": 2.36, "asymmetry": 0.28}, "C15": {"Vzz_1e21_V_per_m2": -3.42, "asymmetry": 0.09}, "C16": {"Vzz_1e21_V_per_m2": 3.18, "asymmetry": 0.14}, "C17": {"Vzz_1e21_V_per_m2": -3.61, "asymmetry": 0.76}, "C18": {"Vzz_1e21_V_per_m2": 2.53, "asymmetry": 0.26}, "H1": {"Vzz_1e21_V_per_m2": 2.83, "asymmetry": 0.07, "isotope": "2H", "quadrupole_coupling_size_MHz": 0.195, "highest_NQR_line_MHz": 0.15}, "H2": {"Vzz_1e21_V_per_m2": 2.93, "asymmetry": 0.04, "isotope": "2H", "quadrupole_coupling_size_MHz": 0.202, "highest_NQR_line_MHz": 0.154}, "H3": {"Vzz_1e21_V_per_m2": 2.72, "asymmetry": 0.08, "isotope": "2H", "quadrupole_coupling_size_MHz": 0.188, "highest_NQR_line_MHz": 0.145}, "H4": {"Vzz_1e21_V_per_m2": 2.83, "asymmetry": 0.05, "isotope": "2H", "quadrupole_coupling_size_MHz": 0.196, "highest_NQR_line_MHz": 0.149}, "H5": {"Vzz_1e21_V_per_m2": 2.76, "asymmetry": 0.08, "isotope": "2H", "quadrupole_coupling_size_MHz": 0.191, "highest_NQR_line_MHz": 0.147}, "H6": {"Vzz_1e21_V_per_m2": 2.77, "asymmetry": 0.1, "isotope": "2H", "quadrupole_coupling_size_MHz": 0.192, "highest_NQR_line_MHz": 0.149}, "H7": {"Vzz_1e21_V_per_m2": 2.7, "asymmetry": 0.08, "isotope": "2H", "quadrupole_coupling_size_MHz": 0.186, "highest_NQR_line_MHz": 0.144}, "H8": {"Vzz_1e21_V_per_m2": 2.89, "asymmetry": 0.08, "isotope": "2H", "quadrupole_coupling_size_MHz": 0.199, "highest_NQR_line_MHz": 0.153}, "H9": {"Vzz_1e21_V_per_m2": 2.84, "asymmetry": 0.05, "isotope": "2H", "quadrupole_coupling_size_MHz": 0.197, "highest_NQR_line_MHz": 0.15}, "H10": {"Vzz_1e21_V_per_m2": 2.86, "asymmetry": 0.07, "isotope": "2H", "quadrupole_coupling_size_MHz": 0.198, "highest_NQR_line_MHz": 0.152}, "H11": {"Vzz_1e21_V_per_m2": 2.86, "asymmetry": 0.09, "isotope": "2H", "quadrupole_coupling_size_MHz": 0.197, "highest_NQR_line_MHz": 0.153}, "H12": {"Vzz_1e21_V_per_m2": 2.66, "asymmetry": 0.09, "isotope": "2H", "quadrupole_coupling_size_MHz": 0.184, "highest_NQR_line_MHz": 0.142}, "H13": {"Vzz_1e21_V_per_m2": 2.8, "asymmetry": 0.06, "isotope": "2H", "quadrupole_coupling_size_MHz": 0.194, "highest_NQR_line_MHz": 0.148}, "H14": {"Vzz_1e21_V_per_m2": 2.91, "asymmetry": 0.06, "isotope": "2H", "quadrupole_coupling_size_MHz": 0.201, "highest_NQR_line_MHz": 0.154}, "O1": {"Vzz_1e21_V_per_m2": -16.4, "asymmetry": 0.09, "isotope": "17O", "quadrupole_coupling_size_MHz": 10.1, "highest_NQR_line_MHz": 3.04}, "O2": {"Vzz_1e21_V_per_m2": 16.7, "asymmetry": 0.59, "isotope": "17O", "quadrupole_coupling_size_MHz": 10.3, "highest_NQR_line_MHz": 2.93}, "N": {"Vzz_1e21_V_per_m2": -8.01, "asymmetry": 0.2, "isotope": "14N", "quadrupole_coupling_size_MHz": 3.96, "highest_NQR_line_MHz": 3.17}, "Cl": {"Vzz_1e21_V_per_m2": 34.0, "asymmetry": 0.12, "Vzz_axis": "towards a neighbouring C", "isotope": "35Cl", "quadrupole_coupling_size_MHz": 67.1, "highest_NQR_line_MHz": 33.7}}}, "ground_state": {"method": "r²SCAN+rVV10", "program": "dft", "energy_above_hull_meV_per_atom": 287, "magnetic_order": "none"}, "notes_on_the_results": {"notes": ["Among the atoms of Cl, Vzz lies along 2 different directions.", "By Löwdin's projections, Cl's p orbital along the axis of Vzz holds 1.29 electrons, and the two across it 1.94 each on average. These counts move charge from anions to cations, so they compare only between sites with like neighbours, and to about 0.03 electron. In our tests such counts followed large changes of a gradient, but not always those of about 10%.", "Where the asymmetry is near 1, Vzz's sign and axis say little.", "The remaining notes are on the crystal's structure and ground state.", "Its volume ends 7% smaller than in the measured structure from which it began. The calculation leaves out thermal and zero-point expansion."]}, "run_times": {"this_property": ["r²SCAN+rVV10 single point with electric field gradients (72 atoms, 60 k-points): 27 s on 16 vCPUs (AMD EPYC).", "r²SCAN+rVV10 single point (72 atoms, 60 k-points): 47 s on 16 vCPUs (AMD EPYC).", "Together these used 20 vCPU-minutes."]}}